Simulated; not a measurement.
{"guest": "O", "face": "Ru(0001)", "about": "O on the face and between the atoms under it. That bears on whether it gathers at the face of a growing film of Ru, or is buried in it. The face was cut from the crystal with a = 2.71, c = 4.28 Å.", "coverage": "1 O atom in the cell, or 1.7 on each nm²", "method": "Plane-wave PAW DFT in VASP 6.6.1, with its usual datasets at 450 eV. rev-vdW-DF2 made the structures, from the proposals of the learned potential PET-MAD. RPBE, BEEF-vdW and r²SCAN+rVV10 are single points on those, with all lengths scaled to each one's own lattice. The face is an ideal one, in a small cell with no other defect, and energies are electronic unless they say otherwise. The slab is Ru54, 10.6 Å thick with its lowest 18 atoms held, in a cell of 0.57 nm² by 24.2 Å. Its k-mesh is 3×3 for structures and 4×4 shifted for energies, which are extrapolated from a Gaussian smearing of 0.2 eV, and have a dipole correction. The slab's runs have no spin, and each state was tested for a magnet from one start in rev-vdW-DF2. Against rev-vdW-DF2's, lengths are +0.9% in RPBE, +0.8% in BEEF-vdW, -0.3% in r²SCAN+rVV10. A depth is measured from the surface that a ball of radius 4 Å traces as it rolls over the film's nuclei. An atom is on the face where that is negative, shallow down to 2.15 Å, and deep from there to 4.3 Å.", "search": "PET-MAD relaxed 63 starts of the atom, on the face and under it, and found 9 minima that leave the other atoms on their sites. DFT relaxed the lowest few of each zone, and also started in up to three shallow holes where PET-MAD has no minimum. A zone's state is the lowest that ended there. Any structure in which whole planes of the film had slid was set aside, even if lower, since these values are for the unfaulted film. PET-MAD then tried 12 bands between near minima, and 48 pushes of the atom. A top is the highest saddle that DFT converged on the lowest route that was found between two states, and was followed down on both sides. A route may begin at any site on the face whose depth is less than −0.8 Å, since moves along the face are taken to be easier. A lower state or route may exist, and a hop this near the face needn't have the bulk's barrier. Last, as a test, each buried state with a film atom over 0.6 Å off its clean site was shaken at random, by about 0.08 Å an atom, and relaxed again. One such shake can miss an unstable state.", "known_errors": ["Our check against measurements, mostly quoted ones, had only lone atoms in pure metals, with no halogen and only two on a lattice site. It added the interstitials' zero-point energies. For the deepest H's energy against the enthalpy of solution in the bulk, in 14 cases (H), rev-vdW-DF2 was off by a mean 0.11 eV (24% of their mean size), and by 21% in the changes between them, which met our mark. The first figure is 42% in RPBE, 52% in BEEF-vdW and 23% in r²SCAN+rVV10. For the face's state against the deepest, beside the enthalpy of segregation, in 15 cases (C, S, Si and H), rev-vdW-DF2 was off by a mean 0.29 eV (23% of their mean size), and by 56% in the changes between them, which missed our mark. The first figure is 25% in RPBE, 25% in BEEF-vdW and 30% in r²SCAN+rVV10. Those on a lattice site were off by 0.70 eV (50%) and 0.75 eV (79%), against measurements that we had marked beforehand as weak.", "For the barriers against measured ones, most of which are of diffusion in the bulk and were set beside the inner hop's, in 15 cases (C, H, N and O), rev-vdW-DF2 was off by a mean 0.24 eV (18% of their mean size), and by 34% in the changes between them, which missed our mark. The first figure is 17% in RPBE, 19% in BEEF-vdW and 19% in r²SCAN+rVV10.", "In random samples, the differences between a case's states and tops moved by a mean 0.01 eV (1% of their mean size) and at most 0.10 eV, in 174 cases, with two more k-points each way in rev-vdW-DF2. Lone atoms' formation energies then moved by a mean 0.01 eV (1% of their mean size) and at most 0.14 eV, in 171 cases. The Bader charges' grid wasn't tested.", "Our DFT code, a second code with its own datasets, differed on the energies between states and tops by a mean 0.02 eV (1% of their mean size) and at most 0.14 eV, in 122 cases, and in r²SCAN+rVV10 by a mean 0.02 eV (1% of their mean size) and at most 0.15 eV, in 122 cases. It didn't repeat the formation energies.", "On lattice sites, a larger slab moved those differences in rev-vdW-DF2 by a mean 0.11 eV (13% of their mean size) and at most 0.53 eV, in 18 cases, and the formation energies by a mean 0.09 eV (5% of their mean size) and at most 0.59 eV, in 20 cases.", "Between the atoms, a larger slab moved those differences in rev-vdW-DF2 by a mean 0.08 eV (4% of their mean size) and at most 0.37 eV, in 9 cases, and the formation energies by a mean 0.05 eV (4% of their mean size) and at most 0.20 eV, in 9 cases.", "With three times the starts, on the same potential, 1 of 119 states and 1 of 15 tops were new or over 0.05 eV lower."], "states": {"on the face": {"formation_energy_eV": {"from": "H2O less H2, in the gas", "rev-vdW-DF2": -0.66, "RPBE": -0.24, "BEEF-vdW": -0.45, "r²SCAN+rVV10": -0.68, "range": "0.44 eV, 87% of their mean size", "signs": "agree"}, "in_rev-vdW-DF2": {"depth_Å": -1.5, "height_over_the_clean_face's_outermost_atoms_Å": 1.2, "nearest_neighbours_Å": {"Ru": [2.0, 2.0, 2.0]}, "bader_charge_e": -0.84, "largest_move_of_a_film_atom_Å": 0.09, "strain_energy_of_the_film_without_its_guests_on_the_structures_mesh_eV": 0.2, "wavenumbers_cm-1": "380 385 474", "it_and_its_neighbours_Å": "O 0.00 0.00 1.20; Ru 1.42 -0.82 0.05; Ru -1.42 -0.82 0.05; Ru 0.00 1.63 0.05"}}, "shallow": {"formation_energy_eV": {"from": "H2O less H2, in the gas", "rev-vdW-DF2": 2.94, "RPBE": 3.45, "BEEF-vdW": 3.08, "r²SCAN+rVV10": 2.94, "range": "0.51 eV, 16% of their mean size", "signs": "agree"}, "energy_over_that_on_the_face_eV": {"rev-vdW-DF2": 3.6, "RPBE": 3.69, "BEEF-vdW": 3.53, "r²SCAN+rVV10": 3.62, "range": "0.16 eV, 4% of their mean size", "signs": "agree"}, "in_rev-vdW-DF2": {"depth_Å": 1.57, "height_over_the_clean_face's_outermost_atoms_Å": -1.11, "nearest_neighbours_Å": {"Ru": [1.85, 1.96, 1.96, 1.96]}, "bader_charge_e": -0.87, "largest_move_of_a_film_atom_Å": 0.75, "strain_energy_of_the_film_without_its_guests_on_the_structures_mesh_eV": 2.3, "wavenumbers_cm-1": "544 547 735", "it_and_its_neighbours_Å": "O 0.00 0.00 -1.11; Ru 0.00 0.00 0.75; Ru 1.46 0.84 -2.11; Ru -1.46 0.84 -2.11; Ru 0.00 -1.68 -2.11"}}, "deep": {"formation_energy_eV": {"from": "H2O less H2, in the gas", "rev-vdW-DF2": 3.58, "RPBE": 4.04, "BEEF-vdW": 3.73, "r²SCAN+rVV10": 3.65, "range": "0.46 eV, 12% of their mean size", "signs": "agree"}, "energy_over_that_on_the_face_eV": {"rev-vdW-DF2": 4.23, "RPBE": 4.28, "BEEF-vdW": 4.18, "r²SCAN+rVV10": 4.33, "range": "0.15 eV, 4% of their mean size", "signs": "agree"}, "in_rev-vdW-DF2": {"depth_Å": 2.74, "height_over_the_clean_face's_outermost_atoms_Å": -2.68, "nearest_neighbours_Å": {"Ru": [1.88, 1.91, 1.91, 1.91]}, "bader_charge_e": -0.91, "largest_move_of_a_film_atom_Å": 0.36, "strain_energy_of_the_film_without_its_guests_on_the_structures_mesh_eV": 2.27, "wavenumbers_cm-1": "613 613 769", "it_and_its_neighbours_Å": "O 0.00 0.00 -2.68; Ru 0.00 0.00 -4.55; Ru -1.48 0.86 -1.83; Ru 1.48 0.86 -1.83; Ru 0.00 -1.71 -1.83"}}}, "barriers": {"rates": "By transition-state theory for one atom, at kT/h over the highest in free energy of the top and the two states, with no tunnelling or count of equivalent paths. Only that atom vibrates, harmonically and as in rev-vdW-DF2, with modes under 50 cm⁻¹ raised to that. At a top it has the two modes across its own motion.", "°C": [200, 300, 400], "from the face to the shallow state": {"route": "PET-MAD's route has 1 saddle.", "inward": {"barrier_eV": {"rev-vdW-DF2": 4.06, "RPBE": 4.1, "BEEF-vdW": 3.91, "r²SCAN+rVV10": 4.14, "range": "0.23 eV, 6% of their mean size"}, "rev-vdW-DF2_zero_point_change_to_the_top_eV": -0.01, "rev-vdW-DF2_prefactor_at_300_°C_per_s": "5.7e+12", "log10_rate_constant_per_s": {"rev-vdW-DF2": [-30.4, -22.8, -17.5], "RPBE": [-30.9, -23.3, -17.9], "BEEF-vdW": [-28.8, -21.5, -16.4], "r²SCAN+rVV10": [-31.3, -23.6, -18.2], "range": [2.5, 2.1, 1.8]}}, "outward": {"barrier_eV": {"rev-vdW-DF2": 0.46, "RPBE": 0.42, "BEEF-vdW": 0.38, "r²SCAN+rVV10": 0.52, "range": "0.14 eV, 31% of their mean size"}, "rev-vdW-DF2_zero_point_change_to_the_top_eV": -0.04, "rev-vdW-DF2_prefactor_at_300_°C_per_s": "1.0e+13", "log10_rate_constant_per_s": {"rev-vdW-DF2": [8.5, 9.4, 9.9], "RPBE": [9.0, 9.7, 10.2], "BEEF-vdW": [9.4, 10.1, 10.5], "r²SCAN+rVV10": [7.9, 8.8, 9.5], "range": [1.5, 1.3, 1.0]}}, "top_in_rev-vdW-DF2": {"depth_Å": 0.92, "height_over_the_clean_face's_outermost_atoms_Å": -0.73, "nearest_neighbours_Å": {"Ru": [1.88, 1.99, 1.99]}, "bader_charge_e": -0.9, "largest_move_of_a_film_atom_Å": 1.07, "strain_energy_of_the_film_without_its_guests_on_the_structures_mesh_eV": 2.59, "wavenumbers_cm-1": "461 666", "it_and_its_neighbours_Å": "O 0.00 0.00 -0.73; Ru -0.77 0.44 0.93; Ru -0.32 -1.44 -2.07; Ru 1.09 0.99 -2.07"}, "minima_on_its_two_sides_in_rev-vdW-DF2": {"outer": {"is": "on the face", "depth_Å": -1.65, "eV_against_the_top_on_the_structures_mesh": -3.69}, "inner": {"is": "shallow", "depth_Å": 1.57, "eV_against_the_top_on_the_structures_mesh": -0.5}}}, "from the shallow state to the deep state": {"route": "PET-MAD's route has 1 saddle.", "inward": {"barrier_eV": {"rev-vdW-DF2": 2.61, "RPBE": 2.46, "BEEF-vdW": 2.5, "r²SCAN+rVV10": 2.76, "range": "0.30 eV, 12% of their mean size"}, "rev-vdW-DF2_zero_point_change_to_the_top_eV": -0.02, "rev-vdW-DF2_prefactor_at_300_°C_per_s": "8.0e+12", "log10_rate_constant_per_s": {"rev-vdW-DF2": [-14.7, -9.8, -6.4], "RPBE": [-13.1, -8.6, -5.3], "BEEF-vdW": [-13.5, -8.8, -5.6], "r²SCAN+rVV10": [-16.3, -11.1, -7.5], "range": [3.2, 2.5, 2.2]}}, "outward": {"barrier_eV": {"rev-vdW-DF2": 1.97, "RPBE": 1.87, "BEEF-vdW": 1.85, "r²SCAN+rVV10": 2.05, "range": "0.20 eV, 10% of their mean size"}, "rev-vdW-DF2_zero_point_change_to_the_top_eV": -0.03, "rev-vdW-DF2_prefactor_at_300_°C_per_s": "9.0e+12", "log10_rate_constant_per_s": {"rev-vdW-DF2": [-7.8, -4.1, -1.5], "RPBE": [-6.7, -3.2, -0.8], "BEEF-vdW": [-6.4, -3.0, -0.6], "r²SCAN+rVV10": [-8.5, -4.7, -2.1], "range": [2.1, 1.7, 1.5]}}, "top_in_rev-vdW-DF2": {"depth_Å": 1.93, "height_over_the_clean_face's_outermost_atoms_Å": -2.0, "nearest_neighbours_Å": {"Ru": [1.85, 1.88, 1.88, 2.12, 2.26]}, "bader_charge_e": -0.92, "largest_move_of_a_film_atom_Å": 0.34, "strain_energy_of_the_film_without_its_guests_on_the_structures_mesh_eV": 2.82, "wavenumbers_cm-1": "695 758", "it_and_its_neighbours_Å": "O 0.00 0.00 -2.00; Ru -1.59 0.92 -2.22; Ru 1.66 0.88 -1.91; Ru 0.06 -1.88 -1.91; Ru 0.18 -0.11 0.10; Ru 0.00 0.00 -4.26"}, "minima_on_its_two_sides_in_rev-vdW-DF2": {"outer": {"is": "shallow", "depth_Å": 1.57, "eV_against_the_top_on_the_structures_mesh": -2.5}, "inner": {"is": "deep", "depth_Å": 2.75, "eV_against_the_top_on_the_structures_mesh": -1.95}}}}, "run_times": ["rev-vdW-DF2 single points on a crystal at several volumes in VASP (2 atoms): 370 s on 16 vCPUs (AMD EPYC).", "RPBE single points on a crystal at several volumes in VASP (2 atoms): 45 s on 16 vCPUs (AMD EPYC).", "BEEF-vdW single points on a crystal at several volumes in VASP (2 atoms): 384 s on 16 vCPUs (AMD EPYC).", "r²SCAN+rVV10 single points on a crystal at several volumes in VASP (2 atoms): 132 s on 16 vCPUs (AMD EPYC).", "a search with the learned potential PET-MAD, 6 runs (54 to 55 atoms): 17 to 1,359 s each on 16 vCPUs (AMD EPYC, Intel Xeon).", "rev-vdW-DF2 relaxation of a slab in VASP, with the learned potential PET-MAD choosing the steps, 9 runs (54 to 55 atoms): 621 to 2,935 s each on 16 vCPUs (AMD EPYC).", "rev-vdW-DF2 single point on a slab in VASP, with Bader's charges by critic2, 7 runs (54 to 55 atoms): 633 to 980 s each on 16 vCPUs (AMD EPYC, Intel Xeon).", "RPBE, BEEF-vdW and r²SCAN+rVV10 single points on a slab in VASP, 6 runs (54 to 55 atoms): 3,242 to 4,891 s each on 16 vCPUs (AMD EPYC, Intel Xeon).", "rev-vdW-DF2 test for spin in VASP (54 atoms): 2,623 s on 16 vCPUs (AMD EPYC).", "rev-vdW-DF2 test for spin, force constants of a guest, and single point without it in VASP, 5 runs (55 atoms): 3,417 to 4,247 s each on 16 vCPUs (AMD EPYC).", "rev-vdW-DF2 search for a saddle in VASP, with the learned potential PET-MAD choosing the steps, 2 runs (55 atoms): 1,776 to 3,055 s each on 16 vCPUs (AMD EPYC, Intel Xeon).", "rev-vdW-DF2 relaxations from a saddle's two sides in VASP, with the learned potential PET-MAD choosing the steps, 2 runs (55 atoms): 3,769 to 7,352 s each on 16 vCPUs (AMD EPYC, Intel Xeon).", "rev-vdW-DF2 relaxation of a molecule, and its single points in four functionals, in VASP, 2 runs (2 to 3 atoms): 132 to 209 s each on 16 vCPUs (AMD EPYC)."]}